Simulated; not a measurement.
{"formula": "FeAsS", "space_group": "Pmn2_1", "property": "band gap", "method": {"name": "HSE06, without phonons or spin–orbit coupling", "program": "dft", "known_error": "In our tests HSE06 left no gap in two magnets that are measured to have one of about 1 eV or more."}, "notes": ["The calculation keeps the crystal's symmetry, so it could miss a gap that needs orbitals or charges to order, or atoms to pair.", "The remaining notes are on the crystal's structure and ground state.", "r²SCAN can give a metal moments that are too large, or that the real one lacks, and can choose the wrong order."], "caution": "The crystal's structure or ground state is in some doubt; see the notes after the results.", "structure": {"cell": {"a": 3.229, "b": 4.806, "c": 5.677}, "sites": [["Fe", "2a", 0, 0.2329, 0], ["As", "2a", 0, 0.442, 0.3687], ["S", "2a", 0, 0.0644, 0.6298]], "relaxed_in": "r²SCAN", "starting_structure": "a calculated one from the Open Quantum Materials Database"}, "values": {"band_gap_eV": 0.0}, "measured": ["Measured on FeAsS (P21/c): band gap 0.78 eV."], "ground_state": {"method": "r²SCAN", "program": "dft", "energy_above_hull_meV_per_atom": 17, "band_gap_eV": 0.0, "magnetic_order": "antiferromagnetic"}, "notes_on_the_results": {"notes": ["The valence and conduction bands overlap, by at least 0.07 eV.", "The remaining notes are on the crystal's structure and ground state.", "Another structure of this formula, a measured one (COD 9016639) in space group P2_1/c, lies 12 meV per atom below the crystal.", "The ground state's bands, in r²SCAN, touch or overlap only slightly, and that functional can close a real gap."]}, "run_times": {"this_property": ["HSE06 single point with band energies, 2 runs (6 atoms, 250 k-points, bands at 9 k-points, spin-polarised): 69 s to 2.0 min each on 16 vCPUs.", "PBEsol+U single point, 6 runs (6 atoms, 45 k-points, spin-polarised): 7 to 13 s each on 4 vCPUs (Intel Xeon), summing to 59 s.", "PBEsol+U search for the lowest filling of the orbitals (6 atoms, 45 k-points, spin-polarised, light settings): 67 s on 4 vCPUs (Intel Xeon).", "Together these used 60 vCPU-minutes."]}}